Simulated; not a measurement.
{"formula": "VO(AsO4)", "space_group": "P2_1/c", "property": "orbital make-up of the electronic states", "method": {"name": "r²SCAN, with Löwdin's projections of the states", "program": "our DFT code", "known_error": "In our tests on 61 crystals, our DFT code and VASP agreed within 0.05 eV on a centre and 1 point on a share nine times in ten, but another choice of orbitals often changes a share by 10 to 60% of itself, and typically moves a centre by 0.1 eV, or by 0.3 for an early metal's d and 0.7 for a metal's p."}, "notes": ["Our DFT code projects the states on free atoms' orbitals, made orthogonal by Löwdin's method, and our own script averages over energy, so counts and shares are approximate.", "A shell's centre is the mean energy of the middle 80% of its filled states, over all its element's atoms, and its marks are the means around their 10% and 90% points. Its count includes its share of the bonds, so a formally empty shell has one too.", "What a shell has below the lowest energy that is counted, as in the 2s bands of N, O and F, is left out, so its count can be short.", "Energies are from the valence-band top, and states are counted down to −12 eV, or −17 for As 4s. A shell may have gaps between its marks, so its centre is a mean and needn't be a level. Weight in a distant band can pull a mark far out, and the centre too.", "The shares of the highest filled and the lowest empty state are means over any states that are degenerate with them. Those within 0.3 eV can differ, since a flatter band nearby can outweigh that state.", "The rest of the states lies in shells that aren't named, such as most elements' outer s, or in no orbital, as between the atoms. Most metals' empty p shells aren't projected on, so their neighbours' counts and shares take in part of that weight.", "The remaining notes are on the crystal's structure and ground state.", "The crystal lies 7 meV per atom above another structure of this formula, one built by analogy with a form of VPO₅, in space group Cc.", "A real form can lie above another if it is made at high pressure or temperature. DFT can also misrank two forms, as r²SCAN puts rutile above anatase, and hcp Co above bcc.", "In our tests on thirteen oxides of pentavalent V, the gap in r²SCAN was from 13% narrower than the measured one to 30% wider, and more often wider."], "values": {"filled_shells": {"V 3d": {"electrons_per_atom": 2.9, "centre_eV": -3.23, "lower_mark_eV": -5.4, "upper_mark_eV": -1.6}, "As 4s": {"electrons_per_atom": 0.5, "centre_eV": -8.4, "lower_mark_eV": -8.7, "upper_mark_eV": -7.2}, "As 4p": {"electrons_per_atom": 1.1, "centre_eV": -4.7, "lower_mark_eV": -5.6, "upper_mark_eV": -2.0}, "O 2p": {"electrons_per_atom": 4.8, "centre_eV": -2.33, "lower_mark_eV": -5.5, "upper_mark_eV": -0.4}}, "shares_within_0.3_eV_of_the_valence_band_top_percent": {"O 2p": 98, "V 3d": 1, "the rest": 1}, "shares_within_0.3_eV_of_the_conduction_band_bottom_percent": {"V 3d": 76, "O 2p": 19, "As 4p": 2, "As 4s": 1, "the rest": 2}, "shares_of_the_highest_filled_state_percent": {"O 2p": 98, "the rest": 1}, "shares_of_the_lowest_empty_state_percent": {"V 3d": 77, "O 2p": 16, "As 4p": 3, "As 4s": 1, "the rest": 3}}, "structure": {"cell": {"a": 6.329, "b": 8.477, "c": 8.95, "beta": 134.82}, "sites": [["V", "4e", 0.1228, 0.1769, 0.157], ["As", "4e", 0.3781, 0.7478, 0.8434], ["O", "4e", 0.1099, 0.14, 0.6408], ["O", "4e", 0.128, 0.6211, 0.64], ["O", "4e", 0.2163, 0.6344, 0.3905], ["O", "4e", 0.3514, 0.1388, 0.4414], ["O", "4e", 0.4638, 0.1358, 0.2084]], "relaxed_in": "r²SCAN", "starting_structure": "a measured one from the Crystallography Open Database"}, "ground_state": {"method": "r²SCAN", "program": "our DFT code", "energy_above_hull_meV_per_atom": 7, "magnetic_order": "none"}, "run_times": {"this_property": ["Our DFT code, r²SCAN single point with density of states (28 atoms, 48 k-points, 567-point k-mesh for the density of states): 41 s on 16 vCPUs (AMD EPYC)."]}}